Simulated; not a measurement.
{"formula": "Sr2PdAgIn4", "space_group": "Amm2", "property": "Bader charges", "method": {"name": "r²SCAN, with Bader's analysis of the density", "program": "our DFT code", "known_error": "In our tests on over 100 crystals, our DFT code's and VASP's mean charges of an element differed by 0.01 e in the median, and by about 0.3 e at most, in perchlorates, where our DFT code's match a calculation with all the electrons."}, "notes": ["Sites are numbered by element in the order of the structure's list, and are given only where an element's atoms differ by 0.05 e or more.", "A Bader charge is not an oxidation state: in a salt it's usually smaller, and in an alloy it also counts how the atoms share the space.", "Our own script averages the atoms' charges, and gives any maximum of the density on a bond between two like atoms of a non-metal or metalloid to those atoms.", "Electrons between the atoms, as in an electride, count as an atom's unless the density has a maximum there."], "structure": {"cell": {"a": 7.871, "b": 4.626, "c": 11.184}, "sites": [["Sr", "2a", 0, 0, 0], ["Sr", "2b", 0.5, 0, 0.1272], ["Pd", "2a", 0, 0, 0.2792], ["Ag", "2b", 0.5, 0, 0.8433], ["In", "4c", 0.1904, 0, 0.7115], ["In", "4c", 0.2997, 0, 0.4135]], "relaxed_in": "r²SCAN", "starting_structure": "a calculated one from the Open Quantum Materials Database"}, "values": {"mean_charges_e": {"Sr": 1.36, "Pd": -1.04, "Ag": -0.82, "In": -0.21}, "charges_of_unlike_sites_e": {"In1": -0.19, "In2": -0.24}, "mean_basin_volumes_Å3": {"Sr": 20.2, "Pd": 25.1, "Ag": 25.0, "In": 28.3}}, "ground_state": {"method": "r²SCAN", "program": "our DFT code", "energy_above_hull_meV_per_atom": 18, "magnetic_order": "none"}, "run_times": {"this_property": ["Our DFT code, r²SCAN single point with Bader charges (8 atoms, 480 k-points): 48 s on 4 vCPUs (AMD EPYC)."]}}